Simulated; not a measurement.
{"step": "CH2NH2* → CH2* + NH2*", "face": "tetragonal MoSi₂(112)", "about": "Part of a network of reactions for the thermal atomic layer deposition of MoSi2 on itself. The slab was cut from the crystal at rev-vdW-DF2's lattice (a = 3.215, c = 7.867 Å), and is 8.3 Å thick, with its lowest 57% of atoms held and Si outermost. In rev-vdW-DF2 it had the lowest surface energy of 19 endings of 9 low-index faces that aren't polar, each in its smallest cell, at chemical potentials midway between those of the film's equilibria with its two neighbouring solids. In rev-vdW-DF2's tests of this slab with Cl, CO and an adatom, a finer k-mesh than the energies' moved an energy of adsorption by up to 0.02 eV (1.8%), a wider cell (where the site was the same) by 0.03 eV (2.3%), and more held layers by 0.09 eV (7.4%), where the percentages are of those energies' mean size. Its outer atoms shift off their symmetric places, in patterns that lie within 0.02 eV a cell of one another. The film is taken to be this form of the crystal, though it may grow in another, or be amorphous.", "method": "Plane-wave PAW DFT in our DFT code. rev-vdW-DF2 made the structures and vibrations, from starts that learned potentials proposed, and r²SCAN+rVV10, optB88-vdW and RPBE are single points on those structures. optB88-vdW is close kin to rev-vdW-DF2, so their agreement shows little, and RPBE has no dispersion, so it binds large fragments too weakly. A star marks what is adsorbed. Each fragment is alone in its cell on a clean face, where a film that grows is crowded and rough. Energies are electronic, with no zero-point energy unless they say so. The slab is Mo24Si60, with its lowest 48 atoms held, in a cell of 1.24 nm² by 25 Å, with a dipole correction. Its k-mesh is 2×2 shifted for structures and 3×3 for energies, which are extrapolated from a Gaussian smearing of 0.2 eV. Each energy had a search for lower electronic states. rev-vdW-DF2's also tested for a magnet, and the other methods have spin only where it found one. Wavenumbers are with the slab held still, so by the reduced mass the stretch of a bond to one of its atoms is too low, by up to about half where that atom is much the lighter. Reactants and products are each at their lowest found, and apart, from runs that aren't among those timed here. Atoms count as bonded within 1.22 times the sum of their covalent radii plus 0.1 Å, and hollows of different stacking aren't told apart.", "search": "The learned potential PET-MAD began 18 scans and 40 guesses with the bonds half made, and refined the lowest, which it also tried at 24 other places. Another learned potential climbed from 32 copies of the lowest tops. DFT tried 3 of the lowest paths, and a lower one may exist. Moves between sites and conformers are taken to be faster than the step. One calculator jumped between all these structures, which is the likely cause of any warning on its trajectory's energy.", "known_errors": ["Against 15 barriers of small molecules on Ru, Rh, Ir and NiAl, derived from measurements (three are those of functionals that match molecular beams, one of them RPBE), the mean absolute error was 0.41 eV (46% of the mean size) in rev-vdW-DF2, 0.50 (55%) in r²SCAN+rVV10, 0.35 (39%) in optB88-vdW and 0.16 (18%) in RPBE. On average rev-vdW-DF2 put the 7 from the gas 0.56 eV (77%) too low, the 5 splittings on the surface 0.29 eV (31%) too low and the 3 recombinations 0.28 eV (22%) too high. In rev-vdW-DF2, 29 differences between them of over 0.2 eV (0.87 on average) were 58% off, and 86% had the right sign. So rev-vdW-DF2 missed our pass mark (0.2 eV and 25%, with differences under 50% off and 85% right in sign). RPBE met it. Trends between faces are barely tested. No measured case had a halogen, a precursor or a large ligand, or was on Mo or a silicide.", "A random 162 steps were searched again on PET-MAD alone, about three times as hard and from another seed. In rev-vdW-DF2 its top was over 0.1 eV lower (about 14% of a typical barrier) in 24, and that much higher in 11. Only 10 of the lower ones were converged saddles that lead to the products, and those were at most 0.5 eV lower.", "As a test of the program alone, VASP made r²SCAN+rVV10 single points on the same structures for 1099 steps of smaller fragments without spin. Its barriers differed from our DFT code's by a mean 0.004 eV (0.6% of their mean size), and by at most 0.03."], "outcome": "The top is a saddle that was converged on DFT's forces, with a negative curvature along its mode. DFT relaxations from its two sides gave the structures before and after it. Those could stop at 0.05 eV/Å, so either may be a shelf and no true minimum.", "top_above_the_reactants_eV": {"rev-vdW-DF2": 1.01, "r²SCAN+rVV10": 1.05, "optB88-vdW": 1.0, "RPBE": 1.11, "range": "0.11 eV, 11% of their mean size (0.05 eV without RPBE)"}, "reaction_energy_eV": {"rev-vdW-DF2": -0.76, "r²SCAN+rVV10": -0.92, "optB88-vdW": -0.81, "RPBE": -0.76, "range": "0.16 eV, 20% of their mean size (0.16 eV without RPBE)", "signs": "agree"}, "rates": {"about": "By transition-state theory, at kT/h over the highest in free energy of the top and the two sides, with no tunnelling, diffusion or count of equivalent paths. Where two fragments meet, a constant is per site, and is to be multiplied by both coverages. The adsorbate's atoms vibrate harmonically on a rigid slab, with imaginary modes and those under 50 cm⁻¹ raised to that, which understates the entropy of what is loosely bound.", "°C": [200, 300, 400], "forward": {"rev-vdW-DF2_zero_point_change_to_the_top_eV": -0.1, "rev-vdW-DF2_prefactor_over_the_top_at_300_°C_per_s": "5.8e+12", "log10_rate_constant_per_s": {"rev-vdW-DF2": [3.0, 4.8, 6.0], "r²SCAN+rVV10": [2.6, 4.4, 5.7], "optB88-vdW": [3.2, 4.9, 6.1], "RPBE": [1.9, 3.9, 5.3], "range": [1.3, 1.0, 0.8], "range_without_RPBE": [0.6, 0.5, 0.4]}}, "backward": {"rev-vdW-DF2_zero_point_change_to_the_top_eV": 0.02, "rev-vdW-DF2_prefactor_over_the_top_at_300_°C_per_s": "1.5e+12", "log10_rate_constant_per_s": {"rev-vdW-DF2": [-6.9, -3.6, -1.3], "r²SCAN+rVV10": [-9.0, -5.3, -2.7], "optB88-vdW": [-7.2, -3.9, -1.5], "RPBE": [-8.0, -4.5, -2.0], "range": [2.1, 1.7, 1.4], "range_without_RPBE": [2.1, 1.7, 1.4]}}}, "in_rev-vdW-DF2": {"apart": {"CH2NH2*": "C to 1 Si; N to 1 Si", "CH2*": "C to 2 Si", "NH2*": "N to 1 Si"}, "along_the_path": {"before": {"eV_against_the_top_on_the_structures_mesh": -0.78, "parting_C1–N4_Å": 1.5, "bonded": "C to 1 Si; N to 1 Si"}, "top": {"eV_against_the_top_on_the_structures_mesh": 0.0, "parting_C1–N4_Å": 2.04, "bonded": "C to 1 Si; N to 1 Si"}, "after": {"eV_against_the_top_on_the_structures_mesh": -1.71, "parting_C1–N4_Å": 3.47, "bonded": "C to 2 Si; N to 1 Si"}}, "at_the_top": {"bonds_to_the_slab_Å": {"C1–Si(s)": [1.92], "N4–Si(s)": [1.83]}, "own_bonds_Å": {"C1–H2": 1.09, "C1–H3": 1.1, "N4–H5": 1.03, "N4–H6": 1.03}, "bader_charge_e": -1.06, "bader_charges_e": {"C1": -0.66, "H2": 0.07, "H3": 0.06, "N4": -1.28, "H5": 0.38, "H6": 0.37}, "work_function_eV": {"clean": 4.58, "with_it": 3.93}, "largest_move_of_a_slab_atom_Å": 0.34, "wavenumbers_cm-1": "538i 148 197 226 489 521 593 647 759 814 847 973 1285 1488 2995 3112 3328 3439", "structure_Å": "C1 0.00 0.00 1.21; H2 0.74 0.80 1.28; H3 -0.65 -0.11 2.08; N4 1.44 -1.35 1.73; H5 0.93 -2.13 2.17; H6 2.05 -0.89 2.41; Si(s) -0.67 -0.81 -0.40; Si(s) 2.11 -1.69 0.07"}}, "run_times": ["a search for a fragment's poses with the learned potential PET-MAD (90 atoms): 203 s on 16 vCPUs (AMD EPYC).", "a search for a step's saddles with the learned potential PET-MAD (90 atoms): 1,051 s on 16 vCPUs (AMD EPYC).", "rev-vdW-DF2 search for a saddle and its ends in our DFT code, with the learned potential PET-MAD choosing the steps (90 atoms): 641 s on 16 vCPUs (AMD EPYC).", "rev-vdW-DF2 relaxation of a slab in our DFT code (84 atoms): 23 s on 16 vCPUs (AMD EPYC).", "rev-vdW-DF2 single point on a slab in our DFT code, with a search for lower electronic states, 3 runs (84 to 90 atoms): 16 to 246 s each on 16 vCPUs (AMD EPYC).", "r²SCAN+rVV10 single point on a slab in our DFT code, with a search for lower electronic states, 2 runs (84 to 90 atoms): 92 to 136 s each on 16 vCPUs (AMD EPYC).", "optB88-vdW single point on a slab in our DFT code, with a search for lower electronic states, 2 runs (84 to 90 atoms): 29 to 58 s each on 16 vCPUs (AMD EPYC).", "RPBE single point on a slab in our DFT code, with a search for lower electronic states, 2 runs (84 to 90 atoms): 33 to 41 s each on 16 vCPUs (AMD EPYC).", "searches for saddles and their ends with a learned potential, and not DFT (90 atoms): 23 s on one shared H100.", "rev-vdW-DF2 force constants of an adsorbate by finite differences in our DFT code (90 atoms): 483 s on 16 vCPUs (AMD EPYC)."]}